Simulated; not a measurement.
{"formula": "Cs4In2S5", "space_group": "P-1", "property": "relaxed structure and formation energy", "method": {"name": "r²SCAN+rVV10", "program": "dft", "known_error": "On compounds with a large volume per atom in our tests, it missed measured formation enthalpies by 0.06 eV per atom and volumes by 1.7% on average. Its competing phases and elements may have used any of our builds. Put on one zero, their energies agreed within 0.13 meV per atom in nine of ten, but about one magnetic run in fifty ended in another state."}, "notes": ["A learned potential took the relaxation's first steps, and DFT finished it. No distortion of lower symmetry was looked for, except any that an order of spins or orbitals brings, so the crystal may be unstable against one.", "The hull is built from a list of measured and predicted phases of these elements, in the same method. Most of those were relaxed by a learned potential and then loosely by DFT, which in a few left the potential's cell as it was.", "A label such as Cs1 counts that element's sites, in the structure's order.", "The formation energy is relative to bcc Cs, fcc In and orthorhombic S₈.", "Our list of phases has no other structure of this formula, so none was compared.", "The gap in r²SCAN+rVV10 is typically 20 to 30% too narrow, by our tests."], "values": {"formation_energy_eV_per_atom": -1.279, "energy_above_hull_meV_per_atom": 0, "cohesive_energy_eV_per_atom": 3.44, "band_gap_eV": 2.68, "gap_is_direct": true, "least_direct_gap_eV": 2.68, "density_g_per_cm3": 4.06, "volume_Å3_per_atom": 34.28, "magnetic_order": "none", "dimensions_of_bonding": 3, "is_polar": false, "nearest_neighbours_Å": {"In–S": 2.39, "Cs–S": 3.33}, "neighbours": {"Cs1": "6 S at 3.33 to 3.74 Å", "Cs2": "7 S at 3.47 to 4.09 Å and 1 In at 4.02 Å [1 more S at 4.55 Å]", "Cs3": "6 S at 3.47 to 3.91 Å", "Cs4": "7 S at 3.41 to 4.02 Å, 1 Cs at 3.82 Å and 1 In at 3.86 Å [1 more S at 4.49 Å]", "In1 and In2": "4 S at 2.39 to 2.53 Å [InS₄, with angles of 91 to 120°]", "S1 and S2": "1 In at 2.39 to 2.41 Å and 6 Cs at 3.39 to 3.91 Å", "S3 and S4": "2 In at 2.49 to 2.53 Å (89 to 111° apart) and 5 Cs at 3.33 to 4.09 Å", "S5": "2 In at 2.51 Å (85° apart) and 4 Cs at 3.54 to 3.79 Å"}, "shortest_distances_of_other_pairs_Å": {"In–In": 3.38}, "lowest_mixture_of_other_formulas": [{"formula": "Cs3InS3", "space_group": "C2/m", "share_of_atoms": 0.636, "formation_energy_eV_per_atom": -1.318, "structure_is_by_analogy": true}, {"formula": "CsInS2", "space_group": "C2/c", "share_of_atoms": 0.364, "formation_energy_eV_per_atom": -1.211, "structure_is_from": "the Materials Project"}], "energy_above_that_mixture_meV_per_atom": 0}, "structure": {"cell": {"a": 7.738, "b": 9.718, "c": 11.177, "alpha": 73.41, "beta": 69.43, "gamma": 84.21}, "sites": [["Cs", "2i", 0.0076, 0.2885, 0.4084], ["Cs", "2i", 0.0413, 0.6863, 0.0468], ["Cs", "2i", 0.2649, 0.9734, 0.1618], ["Cs", "2i", 0.3681, 0.3239, 0.5957], ["In", "2i", 0.3827, 0.9106, 0.6675], ["In", "2i", 0.4664, 0.497, 0.1587], ["S", "2i", 0.2278, 0.0172, 0.8455], ["S", "2i", 0.2422, 0.608, 0.3149], ["S", "2i", 0.2904, 0.0099, 0.4629], ["S", "2i", 0.3204, 0.6453, 0.7295], ["S", "2i", 0.3348, 0.3494, 0.0603]], "relaxed_in": "r²SCAN+rVV10", "before_relaxation": {"source": "a calculated one from the Materials Project", "space_group": "P-1", "cell": {"a": 7.906, "b": 9.825, "c": 11.245, "alpha": 72.99, "beta": 70.01, "gamma": 84.04}, "sites": [["Cs", "2i", 0.0052, 0.2883, 0.4128], ["Cs", "2i", 0.0448, 0.6869, 0.0447], ["Cs", "2i", 0.2677, 0.9736, 0.1591], ["Cs", "2i", 0.3798, 0.3208, 0.596], ["In", "2i", 0.381, 0.9116, 0.6659], ["In", "2i", 0.4675, 0.4936, 0.1588], ["S", "2i", 0.2253, 0.0165, 0.8416], ["S", "2i", 0.248, 0.6042, 0.312], ["S", "2i", 0.2976, 0.0119, 0.458], ["S", "2i", 0.3218, 0.6483, 0.7286], ["S", "2i", 0.3368, 0.3523, 0.0576]]}}, "notes_on_the_results": {"notes": ["Through its 4 S, each In shares an edge with 1 In, and a corner with 1 In (In–S–In 111°). That count leaves out Cs.", "The relaxed crystal is itself among the listed phases, one from the Materials Project, and the Materials Project or the COD lists a sample in its space group.", "No moments survive from a start with parallel spins.", "The band gap is direct, at Γ."]}, "run_times": {"relaxation_and_ground_state": ["The learned potential PET-MAD, first guess at the structure, which DFT may not use (22 atoms): 14 s on 4 vCPUs (AMD EPYC).", "r²SCAN+rVV10 single point, 2 runs (22 atoms): 17 s (12 k-points, spin-polarised) and 20 s (60 k-points) on 16 vCPUs (AMD EPYC).", "r²SCAN+rVV10 relaxation (22 atoms, 12 k-points, 8 steps): 22 s on 16 vCPUs (AMD EPYC).", "r²SCAN+rVV10 single point with band energies, 2 runs (22 atoms, 12 k-points): 11 s (bands at 7 k-points) and 25 s (bands at 85 k-points) on 16 vCPUs (AMD EPYC).", "Together these used 26 vCPU-minutes."]}}